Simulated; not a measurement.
{"formula": "Ti2RhGa", "space_group": "Cmmm", "property": "electric field gradients and quadrupole couplings", "method": {"name": "r²SCAN", "program": "dft", "known_error": "In our tests on 74 crystals, none a known magnet or with a U, 83 quadrupole couplings lay typically 10% from the measured ones, but small ones can be far off, and in four salts with nearly degenerate d orbitals Fe's Mössbauer splittings were mostly 1.6 to 3 times too large."}, "notes": ["The gradients are for atoms at rest. Vzz is the tensor's principal value of largest size. A coupling is the size of eQVzz/h, for the isotope's tabulated quadrupole moment Q (Stone, IAEA, INDC(NDS)-0833, 2021).", "The gradients are those of the magnetic state, whose order, uneven filling of the orbitals or slight distortion can give a site a gradient or an asymmetry that the structure's symmetry forbids. Where it makes a site's atoms differ, the largest is given. An NQR line leaves out the hyperfine field of that order, which would split it.", "The remaining notes are on the crystal's structure and ground state.", "r²SCAN can give a metal moments that are too large, or that the real one lacks, and can choose the wrong order."], "caution": "Some of these results are doubtful; see the notes after them.", "values": {"sites": {"Ti": {"Vzz_1e21_V_per_m2": 2.32, "asymmetry": 0.49, "isotope": "49Ti", "quadrupole_coupling_size_MHz": 13.9, "highest_NQR_line_MHz": 2.9}, "Rh": {"Vzz_1e21_V_per_m2": -2.99, "asymmetry": 0.0}, "Ga": {"Vzz_1e21_V_per_m2": -7.05, "asymmetry": 0.79, "Vzz_axis": "along b", "isotope": "69Ga", "quadrupole_coupling_size_MHz": 29.1, "highest_NQR_line_MHz": 16.0}}}, "structure": {"cell": {"a": 5.547, "b": 7.581, "c": 2.875}, "sites": [["Ti", "4e", 0.25, 0.25, 0], ["Rh", "2c", 0.5, 0, 0.5], ["Ga", "2d", 0, 0, 0.5]], "relaxed_in": "r²SCAN", "starting_structure": "a calculated one from the Open Quantum Materials Database"}, "ground_state": {"method": "r²SCAN", "program": "dft", "energy_above_hull_meV_per_atom": 69, "magnetic_order": "antiferromagnetic"}, "notes_on_the_results": {"notes": ["By Löwdin's projections, Ga's p orbital along the axis of Vzz holds 1.04 electrons, and the two across it 0.84 each on average. These counts move charge from anions to cations, so they compare only between sites with like neighbours, and to about 0.03 electron. In our tests an imbalance of under 0.2 electron followed the gradient poorly.", "At Ti and Rh, a coarser mesh of k-points may change the gradient by up to a quarter, or by 0.04 × 10²¹ V/m² where it is small."]}, "run_times": {"this_property": ["r²SCAN single point with electric field gradients, 2 runs (8 atoms, spin-polarised): 50 s (1,536 k-points) and 3.0 min (3,234 k-points) on 16 vCPUs.", "r²SCAN single point (8 atoms, 1,728 k-points, spin-polarised): 49 s on 16 vCPUs (AMD EPYC).", "Together these used 75 vCPU-minutes."]}}